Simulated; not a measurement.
{"material": "ZrO2 with N on 3.12% of the anion sites and Cl on 3.12% of the anion sites, stress-free", "series": ["Fluorite oxides with 2 N on anion sites and 2 Cl on anion sites, in a cell of 32 formula units, stress-free: the host changes", "ZrO2 with 2 N on anion sites and 2 X on anion sites, in a cell of 32 formula units, stress-free: the element X changes", "ZrO2 with n N on anion sites and n Cl on anion sites, in a cell of 32 formula units, stress-free: the number n changes"], "method": "Plane-wave PAW DFT in our DFT code, with static nuclei, in a neutral periodic cell of 32 formula units, Zr32O60N2Cl2. Structures were searched with the learned potential PET-MAD, which also proposed the steps, and relaxed on r²SCAN+rVV10's forces at the k-point (¼, ¼, ¼). Values in r²SCAN, PBEsol and LDA are each relaxed again in that functional, on its own lattice, and HSE06's are single points on the r²SCAN+rVV10 structures. Energies, gaps and charges are taken on four k-points that include Γ, after a search for lower electronic states, which also tries spin in the main method, and in the others if the gap is narrow. A gap is between the last filled and the first empty level there, a defect's included. The smooth cutoff is centred at 570 eV, or 510 eV in HSE06. The cell's edges are free and its angles held. The polar phase's long axis is a, its polar and spacer layers alternate along b, and its polar axis is c. Space groups are those of the pure oxides. The starting state was tested for a plateau by relaxing its atoms further, towards 0.001 eV/Å, and then its cell if they moved, and any fall of over 0.5 meV per formula unit was kept. The reversed states and any minimum on a route weren't tested so. Coordinations are Hoppe's effective ones, with their weighted bond lengths. The dopants' and vacancies' sites aren't searched again in the reversed state, so it can differ in energy. Uniform reversal is a climbing elastic band on which the rows of anions along c are held in step, as is the ions' net shift along a and b. The atoms are otherwise free. A barrier is its top over the starting state. That top wasn't tested for a second unstable direction, so a lower way may lie beside it. The polarisation is half the charge that a reversal moves along c, by Berry phases. Those phases, and the images' and the reversed state's energies, are at (¼, ¼, ¼). The steepest slope is the field along c at which the band's own path would run downhill throughout. Nothing is relaxed in a field, so it only estimates the intrinsic coercive field. Real films switch by nuclei and moving walls, at lower fields. The free path holds no atoms, and its barrier depends on the cell's size. It was searched with PET-MAD, on which its way between the saddles rests. The other methods have only the saddle that is highest in the main one.", "known_errors": ["The checks against measurements give mean differences, for r²SCAN+rVV10 unless another method is named. Our marks were set beforehand. A value's is in brackets, and changes between compositions or stresses have to be within 50% of their size, with 80% going the right way.", "The polarisation by the tetragonal route, against spontaneous ones inferred from Y-doped HfO2 films: 12% off on 3 values (mark 20%). This met our marks.", "That polarisation, against √3 times the remanent one of (111) HfO2 films with Ce, Y or Zr: 2.1 times as large on 5 values (mark 20%); the changes are 46% off; 2 of 2 go the right way. This missed our marks. A remanent value counts only the part of a film that is polar and switches.", "The steepest slope of a uniform reversal's energy against its polarisation, on the route where it's least, against the coercive fields along c of (111) HfO2 films with Ce, Y or Zr: 7.7 times as large on 5 values (mark 50%). This missed our marks. Films switch by nuclei and moving walls.", "Barriers have no measured values. Other dopants weren't checked, nor the effects of vacancies or strain.", "VASP's r²SCAN+rVV10 differs by 4% on 22 barriers (of 74 meV per formula unit on average).", "In undoped crystals, on 24 barriers (of 106 meV per formula unit on average), the differences from the RPA are 5% for r²SCAN+rVV10, 7% for r²SCAN, 5% for PBEsol, 9% for LDA and 12% for HSE06.", "The free path is searched twice, the second time harder, and the lower sound one is kept. ", "Our DFT code warns that the Berry phases' mesh is coarse, but 2×2×4 k-points changed 15 polarisations by 0.3% at most.", "Another quasi-random arrangement of the dopants changed 48 uniform barriers by 11% on average, and 37 meV per formula unit at most."], "doubts": ["Some of these results are doubtful; see the notes after them."], "starting_state": {"r²SCAN+rVV10": {"a_b_c_A": [5.303, 5.097, 5.113], "volume_per_cation_site_A3": 34.56, "by_element": {"Zr": {"coordination": 6.6, "bond_A": 2.154, "bader_charge_e": 2.67}, "O": {"coordination": 3.4, "bond_A": 2.152, "bader_charge_e": -1.34}, "N": {"coordination": 3.8, "bond_A": 2.119, "bader_charge_e": -1.66}, "Cl": {"coordination": 3.1, "bond_A": 2.506, "bader_charge_e": -0.7}}, "mean_anion_shifts_from_fluorite_A": {"tetragonal_along_a": 0.365, "polar_along_c": 0.302, "antipolar_along_c": 0.302}}, "gap_eV": {"r²SCAN+rVV10": 3.92, "HSE06": 4.9}}, "uniform_reversal": {"by the tetragonal structure": {"motion": "The threefold oxygens go back through their fluorite sites, and the same layers end polar.", "barrier_meV_per_formula_unit": {"r²SCAN+rVV10": 76.4, "r²SCAN": 73.5, "PBEsol": 73.1, "LDA": 67.8, "HSE06": 74.4}, "polarisation_uC_per_cm2": {"r²SCAN+rVV10": 51.4, "r²SCAN": 49.4, "PBEsol": 52.2, "LDA": 54.1}, "steepest_slope_as_a_field_there_and_back_MV_per_cm": {"r²SCAN+rVV10": [11.2, 9.9], "r²SCAN": [9.9, 10.5], "PBEsol": [11.3, 9.4], "LDA": [11.0, 10.0]}, "reversed_state's_energy_meV_per_formula_unit": {"r²SCAN+rVV10": 8.1, "r²SCAN": 7.4, "PBEsol": 7.6, "LDA": 8.2}, "r²SCAN+rVV10": {"band": "It began as a straight one by the undistorted tetragonal structure, since a band by way of the relaxed tetragonal minimum was higher.", "anions'_mean_travel_against_the_cations_A": 0.596, "effective_charge_of_an_anion_over_that_travel_e": -1.86, "images": {"charge_switched_uC_per_cm2": [0.0, 7.6, 15.5, 24.3, 34.6, 43.8, 51.0, 57.5, 66.4, 77.5, 87.0, 95.2, 102.9], "energy_meV_per_formula_unit": [0.0, 7.3, 24.9, 44.0, 56.5, 68.9, 76.3, 69.5, 57.8, 48.7, 32.1, 15.3, 8.1], "largest_force_left_eV_per_A": 0.05}}, "top": {"r²SCAN+rVV10": {"a_b_c_A": [5.275, 5.137, 5.122], "volume_per_cation_site_A3": 34.7, "by_element": {"Zr": {"coordination": 6.2, "bond_A": 2.144, "bader_charge_e": 2.67}, "O": {"coordination": 3.1, "bond_A": 2.143, "bader_charge_e": -1.34}, "N": {"coordination": 3.8, "bond_A": 2.125, "bader_charge_e": -1.69}, "Cl": {"coordination": 3.7, "bond_A": 2.529, "bader_charge_e": -0.7}}, "mean_anion_shifts_from_fluorite_A": {"tetragonal_along_a": 0.296, "polar_along_c": 0.006, "antipolar_along_c": -0.002}}, "gap_eV": {"r²SCAN+rVV10": 3.96, "HSE06": 4.94}}}, "with the layers changing roles": {"motion": "The spacer layers turn polar as the polar ones turn into spacers. Halfway is the Pbcn structure, or the tetragonal one where the antipolar shift vanishes.", "barrier_meV_per_formula_unit": {"r²SCAN+rVV10": 73.9, "PBEsol": 71.5, "LDA": 80.8, "HSE06": 59.0}, "polarisation_uC_per_cm2": {"r²SCAN+rVV10": 41.0, "PBEsol": 41.1, "LDA": 43.8}, "steepest_slope_as_a_field_there_and_back_MV_per_cm": {"r²SCAN+rVV10": [10.3, 1.3], "PBEsol": [10.1, 1.4], "LDA": [10.9, 1.0]}, "reversed_state's_energy_meV_per_formula_unit": {"r²SCAN+rVV10": 71.4, "PBEsol": 68.8, "LDA": 79.0}, "antipolar_shift_near_halfway_A": {"r²SCAN+rVV10": 0.11, "PBEsol": 0.1, "LDA": 0.06}, "r²SCAN+rVV10": {"anions'_mean_travel_against_the_cations_A": 0.461, "effective_charge_of_an_anion_over_that_travel_e": -1.92, "images": {"charge_switched_uC_per_cm2": [0.0, 4.7, 9.3, 14.0, 18.8, 24.4, 31.4, 39.5, 48.3, 57.8, 69.0, 69.8, 72.6, 77.3, 81.9], "energy_meV_per_formula_unit": [0.0, 2.9, 10.0, 19.8, 30.4, 40.7, 47.6, 49.4, 54.5, 66.5, 73.8, 73.8, 73.4, 72.2, 71.4], "largest_force_left_eV_per_A": 0.07}}, "top": {"r²SCAN+rVV10": {"a_b_c_A": [5.366, 5.131, 5.142], "volume_per_cation_site_A3": 35.39, "by_element": {"Zr": {"coordination": 5.9, "bond_A": 2.126, "bader_charge_e": 2.67}, "O": {"coordination": 3.0, "bond_A": 2.128, "bader_charge_e": -1.34}, "N": {"coordination": 3.2, "bond_A": 2.085, "bader_charge_e": -1.68}, "Cl": {"coordination": 3.9, "bond_A": 2.581, "bader_charge_e": -0.71}}, "mean_anion_shifts_from_fluorite_A": {"tetragonal_along_a": 0.364, "polar_along_c": -0.089, "antipolar_along_c": 0.154}}, "gap_eV": {"r²SCAN+rVV10": 4.1, "HSE06": 5.07}}}, "across the cation planes": {"motion": "The threefold oxygens go on through a plane of cations, by the Pbcm structure. That moves charge the opposite way to the other two routes.", "barrier_meV_per_formula_unit": {"r²SCAN+rVV10": 110.3, "r²SCAN": 119.5, "PBEsol": 113.8, "LDA": 113.6, "HSE06": 136.2}, "polarisation_uC_per_cm2": {"r²SCAN+rVV10": 62.4, "r²SCAN": 63.9, "PBEsol": 62.4, "LDA": 62.2}, "steepest_slope_as_a_field_there_and_back_MV_per_cm": {"r²SCAN+rVV10": [12.3, 12.1], "r²SCAN": [12.9, 12.7], "PBEsol": [13.1, 12.9], "LDA": [14.1, 13.9]}, "reversed_state's_energy_meV_per_formula_unit": {"r²SCAN+rVV10": 5.9, "r²SCAN": 5.7, "PBEsol": 5.8, "LDA": 6.2}, "r²SCAN+rVV10": {"anions'_mean_travel_against_the_cations_A": 0.674, "effective_charge_of_an_anion_over_that_travel_e": -2.0, "images": {"charge_switched_uC_per_cm2": [0.0, 8.4, 18.3, 31.0, 46.2, 63.2, 78.9, 93.1, 105.8, 116.2, 124.8], "energy_meV_per_formula_unit": [0.0, 7.2, 28.6, 62.1, 96.0, 110.1, 98.0, 67.7, 34.9, 13.1, 5.9], "largest_force_left_eV_per_A": 0.04}}, "top": {"r²SCAN+rVV10": {"a_b_c_A": [5.326, 5.03, 5.069], "volume_per_cation_site_A3": 33.95, "by_element": {"Zr": {"coordination": 6.0, "bond_A": 2.133, "bader_charge_e": 2.65}, "O": {"coordination": 3.1, "bond_A": 2.121, "bader_charge_e": -1.34}, "N": {"coordination": 3.9, "bond_A": 2.105, "bader_charge_e": -1.65}, "Cl": {"coordination": 3.4, "bond_A": 2.565, "bader_charge_e": -0.71}}, "mean_anion_shifts_from_fluorite_A": {"tetragonal_along_a": 0.374, "polar_along_c": 0.638, "antipolar_along_c": 0.638}}, "gap_eV": {"r²SCAN+rVV10": 3.94, "HSE06": 4.93}}}}, "easiest_uniform_route": {"r²SCAN+rVV10": "with the layers changing roles", "PBEsol": "with the layers changing roles or by the tetragonal structure (within 2 meV)", "LDA": "by the tetragonal structure", "HSE06": "with the layers changing roles"}, "lowest_free_path_found": {"search": "PET-MAD relaxed 14 paths, towards 3 reversed states. The one that was kept, by its r²SCAN+rVV10 top, began as the route across the cation planes, taken by single rows of oxygen. It has 5 high summits in PET-MAD, of which r²SCAN+rVV10 refined 1.", "barrier_meV_per_formula_unit": {"r²SCAN+rVV10": 44.2, "r²SCAN": 48.2, "PBEsol": 44.3, "LDA": 44.9, "HSE06": 54.2}, "PET-MAD": {"deepest_well_on_the_way_under_both_polar_states_meV_per_formula_unit": 14}, "r²SCAN+rVV10": {"barrier_eV_per_cell": 1.41, "barrier_over_the_lowest_uniform_one": 0.6, "rows_of_oxygen_at_the_top": {"under a fifth of the way": 4, "on their way": 4, "over four fifths of the way": 0}}, "top": {"r²SCAN+rVV10": {"a_b_c_A": [5.3, 5.061, 5.113], "volume_per_cation_site_A3": 34.29, "by_element": {"Zr": {"coordination": 6.5, "bond_A": 2.15, "bader_charge_e": 2.66}, "O": {"coordination": 3.3, "bond_A": 2.146, "bader_charge_e": -1.34}, "N": {"coordination": 3.9, "bond_A": 2.105, "bader_charge_e": -1.65}, "Cl": {"coordination": 3.2, "bond_A": 2.513, "bader_charge_e": -0.7}}, "mean_anion_shifts_from_fluorite_A": {"tetragonal_along_a": 0.358, "polar_along_c": 0.508, "antipolar_along_c": 0.507}}, "gap_eV": {"r²SCAN+rVV10": 3.88, "HSE06": 4.86}}}, "changes": {"from": "ZrO2, stress-free", "the barrier to uniform reversal by the tetragonal structure, in meV per formula unit": {"r²SCAN+rVV10": 34.2, "r²SCAN": 32.7, "PBEsol": 31.6, "LDA": 28.8, "HSE06": 33.3, "methods_agree_on_the_sign": "yes"}, "the barrier to uniform reversal with the layers changing roles, in meV per formula unit": "Not compared, as the two cases' bands pass by different structures halfway.", "the barrier to uniform reversal across the cation planes, in meV per formula unit": {"r²SCAN+rVV10": -18.8, "r²SCAN": -22.9, "PBEsol": -21.0, "LDA": -17.1, "HSE06": -27.6, "methods_agree_on_the_sign": "yes"}, "the barrier on the lowest free path found, in meV per formula unit": {"r²SCAN+rVV10": 2.0, "r²SCAN": 7.4, "PBEsol": 2.7, "LDA": 6.6, "HSE06": 13.3, "methods_agree_on_the_sign": "too close to tell", "note": "The two paths lead to different reversed states, by different routes, which the methods can rank differently. The two paths differ in kind, as only one has its rows in step at its top."}, "the polarisation that reverses by the tetragonal structure, in μC/cm²": {"r²SCAN+rVV10": -2.3, "r²SCAN": -2.3, "PBEsol": -2.3, "LDA": -2.3, "methods_agree_on_the_sign": "yes"}, "the polarisation that reverses across the cation planes, in μC/cm²": {"r²SCAN+rVV10": -4.1, "r²SCAN": -3.9, "PBEsol": -3.8, "LDA": -3.9, "methods_agree_on_the_sign": "yes"}}, "r²SCAN+rVV10_structure_at_the_top_with_the_layers_changing_roles": {"cell_A": [[10.732, 0.0, 0.0], [0.0, 10.262, 0.0], [0.0, 0.0, 10.283]], "fractional_positions": {"Zr": "0.0049 0.0000 0.0288; 0.0075 0.9978 0.5304; 0.9929 0.2572 0.2835; 0.9883 0.2577 0.7882; 0.0055 0.4964 0.0336; 0.0142 0.4920 0.5388; 0.0011 0.7479 0.2762; 0.9872 0.7521 0.7824; 0.2330 0.0008 0.2713; 0.2326 0.9835 0.7756; 0.2644 0.2392 0.0141; 0.2589 0.2438 0.5256; 0.2422 0.4938 0.2777; 0.2391 0.4750 0.7796; 0.2507 0.7517 0.0353; 0.2404 0.7322 0.5248; 0.5144 0.9933 0.0242; 0.5611 0.0457 0.5163; 0.4788 0.2630 0.2621; 0.4983 0.2412 0.7601; 0.4949 0.4913 0.0078; 0.5195 0.5014 0.5217; 0.4986 0.7315 0.2492; 0.4374 0.7220 0.7917; 0.7565 0.0128 0.2666; 0.7516 0.0078 0.7893; 0.7529 0.2650 0.0297; 0.7722 0.2702 0.5313; 0.7408 0.5062 0.2736; 0.7357 0.5047 0.7770; 0.7588 0.7606 0.0306; 0.7746 0.7547 0.5173", "O": "0.1623 0.1093 0.1191; 0.0856 0.1091 0.3738; 0.1742 0.0918 0.6157; 0.0812 0.1021 0.8708; 0.0956 0.3744 0.1610; 0.1525 0.3686 0.4069; 0.1036 0.3529 0.6553; 0.1411 0.3559 0.9075; 0.1506 0.6196 0.1445; 0.0915 0.6151 0.3948; 0.1628 0.5937 0.6366; 0.0702 0.5994 0.8775; 0.0999 0.8731 0.1513; 0.1545 0.8654 0.3977; 0.0889 0.8605 0.6499; 0.1409 0.8564 0.9031; 0.4141 0.1355 0.1194; 0.3304 0.1500 0.3616; 0.4191 0.1318 0.6132; 0.3331 0.1279 0.8651; 0.3418 0.3746 0.1457; 0.4036 0.3911 0.3955; 0.3496 0.3640 0.6537; 0.3984 0.3614 0.8976; 0.4026 0.6207 0.1307; 0.3342 0.6414 0.3713; 0.4054 0.6195 0.6240; 0.3494 0.8706 0.1623; 0.3206 0.8433 0.6727; 0.3914 0.8745 0.9148; 0.6683 0.1124 0.1187; 0.5984 0.1414 0.3576; 0.5838 0.1117 0.8806; 0.5961 0.3756 0.1483; 0.6603 0.3875 0.4073; 0.6014 0.3794 0.6548; 0.6458 0.3726 0.9020; 0.6499 0.6258 0.1355; 0.5932 0.6302 0.3843; 0.6792 0.6056 0.6160; 0.5785 0.6112 0.8740; 0.6034 0.8748 0.1623; 0.6789 0.9046 0.4151; 0.6591 0.8861 0.9207; 0.9126 0.1377 0.1389; 0.8416 0.1454 0.3858; 0.9251 0.1488 0.6310; 0.8399 0.1474 0.8892; 0.8466 0.3832 0.1594; 0.9067 0.3870 0.4078; 0.8605 0.3929 0.6609; 0.8917 0.3881 0.9106; 0.9070 0.6391 0.1257; 0.8417 0.6437 0.3677; 0.9217 0.6478 0.6211; 0.8228 0.6527 0.8726; 0.8565 0.8847 0.1511; 0.9151 0.8769 0.4013; 0.8488 0.8924 0.6505; 0.8986 0.8882 0.9020", "N": "0.3232 0.6118 0.8984; 0.6726 0.1340 0.6428", "Cl": "0.4108 0.8876 0.4219; 0.5919 0.8543 0.6644"}}, "notes_on_the_results": {"doubts": ["In r²SCAN, the reversed state of the route with the layers changing roles relaxed to a structure nearer to the tetragonal phase. It ended 0.36 Å rms from the pure tetragonal phase, with 2 atoms over 0.7 Å from its sites, and 42% of the way to the polar phase."]}, "run_times": ["tighter r²SCAN+rVV10 relaxations of the phases in our DFT code, 5 runs (96 atoms): 55 to 109 s each on 8 vCPUs (AMD EPYC 9755).", "one route's r²SCAN+rVV10 relaxations and elastic bands in our DFT code, with starts and steps from PET-MAD, 4 runs (96 atoms): 706 to 1,599 s each on 8 vCPUs (AMD EPYC 9755).", "a search for paths with PET-MAD, and its r²SCAN+rVV10 saddles in our DFT code, 2 runs (96 atoms): 916 to 2,232 s each on 16 vCPUs (AMD EPYC 9755, Intel Xeon 6975P-C).", "r²SCAN+rVV10 single points in our DFT code, with a search for lower electronic states and Bader charges (96 atoms): 1,555 s on 8 vCPUs (AMD EPYC 9755).", "the phases, bands and saddle relaxed again in r²SCAN, in our DFT code, with steps from PET-MAD (96 atoms): 1,604 s on 8 vCPUs (AMD EPYC 9755).", "tighter r²SCAN relaxations of the phases in our DFT code (96 atoms): 281 s on 8 vCPUs (AMD EPYC 9755).", "r²SCAN single points in our DFT code, with a search for lower electronic states (96 atoms): 657 s on 8 vCPUs (AMD EPYC 9755).", "the phases, bands and saddle relaxed again in PBEsol, in our DFT code, with steps from PET-MAD (96 atoms): 1,456 s on 8 vCPUs (AMD EPYC 9755).", "tighter PBEsol relaxations of the phases in our DFT code (96 atoms): 193 s on 8 vCPUs (AMD EPYC 9755).", "PBEsol single points in our DFT code, with a search for lower electronic states (96 atoms): 208 s on 8 vCPUs (AMD EPYC 9755).", "the phases, bands and saddle relaxed again in LDA, in our DFT code, with steps from PET-MAD (96 atoms): 1,618 s on 8 vCPUs (AMD EPYC 9755).", "tighter LDA relaxations of the phases in our DFT code (96 atoms): 186 s on 8 vCPUs (AMD EPYC 9755).", "LDA single points in our DFT code, with a search for lower electronic states (96 atoms): 145 s on 8 vCPUs (AMD EPYC 9755).", "HSE06 single points in our DFT code, with a search for lower electronic states, 2 runs (96 atoms): 13 to 64 s each on one H100.", "r²SCAN+rVV10 single points in our DFT code, with a search for lower electronic states and Berry phases (96 atoms): 2,066 s on 8 vCPUs (AMD EPYC 9755).", "r²SCAN single points in our DFT code, with a search for lower electronic states and Berry phases (96 atoms): 1,587 s on 8 vCPUs (AMD EPYC 9755).", "PBEsol single points in our DFT code, with a search for lower electronic states and Berry phases (96 atoms): 508 s on 8 vCPUs (AMD EPYC 9755).", "LDA single points in our DFT code, with a search for lower electronic states and Berry phases (96 atoms): 660 s on 8 vCPUs (AMD EPYC 9755)."]}